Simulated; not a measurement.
{"formula": "CaSb2P", "space_group": "P4mm", "property": "Bader charges", "method": {"name": "r²SCAN+rVV10, with Bader's analysis of the density", "program": "our DFT code", "known_error": "In our tests on over 100 crystals, our DFT code's and VASP's mean charges of an element differed by 0.01 e in the median, and by about 0.3 e at most, in perchlorates, where our DFT code's match a calculation with all the electrons."}, "notes": ["Sites are numbered by element in the order of the structure's list, and are given only where an element's atoms differ by 0.05 e or more.", "A Bader charge is not an oxidation state: in a salt it's usually smaller, and in an alloy it also counts how the atoms share the space.", "Our own script averages the atoms' charges, and gives any maximum of the density on a bond between two like atoms of a non-metal or metalloid to those atoms.", "Electrons between the atoms, as in an electride, count as an atom's unless the density has a maximum there.", "The values leave out spin–orbit coupling."], "values": {"mean_charges_e": {"Ca": 1.45, "Sb": -0.08, "P": -1.29}, "charges_of_unlike_sites_e": {"Sb1": -0.35, "Sb2": 0.19}, "mean_basin_volumes_Å3": {"Ca": 14.1, "Sb": 31.9, "P": 33.7}}, "structure": {"cell": {"a": 4.103, "c": 6.628}, "sites": [["Ca", "1a", 0, 0, 0], ["Sb", "1a", 0, 0, 0.4933], ["Sb", "1b", 0.5, 0.5, 0.636], ["P", "1b", 0.5, 0.5, 0.0056]], "relaxed_in": "r²SCAN+rVV10", "starting_structure": "a calculated one from the Alexandria database"}, "ground_state": {"method": "r²SCAN+rVV10", "program": "our DFT code", "energy_above_hull_meV_per_atom": 96, "magnetic_order": "none"}, "run_times": {"this_property": ["Our DFT code, r²SCAN+rVV10 single point with Bader charges (4 atoms, 1,792 k-points): 48 s on 4 vCPUs (Intel Xeon)."]}}